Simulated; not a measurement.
{"formula": "CoSbF5", "space_group": "C2/c", "property": "infrared spectrum", "method": {"name": "r²SCAN+U (U = 2.3 eV on Co), from the harmonic vibrations at Γ and the Born charges, with those charges from Berry phases, and with the electronic permittivity in HSE06", "program": "dft", "known_error": "In our tests of r²SCAN on 200 measured infrared and Raman lines of 41 crystals, half of the frequencies were within 1.6% and nine in ten within 7%, soft ones worst, but no intensity was compared with a measurement; none of those tests was on a magnet."}, "notes": ["In our tests HSE06's electronic permittivity was 5% below the measured one in MnO, and 7 to 25% below PBEsol+U's in four oxides.", "By symmetry, the optical modes are 8Ag + 10Bg, seen in Raman spectra alone; and 10Au + 11Bu, seen in infrared spectra alone.", "Only a few kinds of bond are examined in naming a mode's motion, so it may also stretch others.", "The lines are at their harmonic, transverse frequencies, and a negative one is imaginary. Stability away from Γ wasn't calculated. Intensities are areas, averaged over directions and for a mole of the formula as it's written. A relative one has the largest as 100, and is null where symmetry forbids the line. Brackets give the direction of the field that is absorbed. Only the main shares of the kinetic energy are given.", "The values leave out spin–orbit coupling.", "The remaining notes are on the crystal's structure and ground state.", "In our tests on five chlorides and bromides, the gap in r²SCAN with a U was up to 1.5 eV too narrow. We have tested no fluoride, whose gap may be several eV too narrow.", "r²SCAN+U can choose the wrong magnetic order, or give one to a crystal that really has none."], "caution": "Some of these results are doubtful; see the notes after them.", "structure": {"cell": {"a": 6.971, "b": 7.317, "c": 7.425, "beta": 98.25}, "sites": [["Co", "4a", 0, 0, 0], ["Sb", "4e", 0, 0.455, 0.25], ["F", "4e", 0, 0.9097, 0.25], ["F", "8f", 0.1166, 0.25, 0.1313], ["F", "8f", 0.2137, 0.4264, 0.4847]], "relaxed_in": "r²SCAN+U (U = 2.3 eV on Co)", "starting_structure": "a calculated one from the Alexandria database"}, "values": {"infrared_active_lines": 21, "strongest_line_cm-1": null, "as_calculated_for_the_unstable_structure": {"strongest_line_cm-1": 342, "its_intensity_km_per_mol": 393, "total_intensity_km_per_mol": 2120, "highest_polar_longitudinal_frequency_cm-1": 586, "lines": [{"frequency_cm-1": -38, "symmetry": "Bg", "relative_intensity": null, "raman_active": true, "kinetic_energy": "F 75%, Sb 25%"}, {"frequency_cm-1": 40, "symmetry": "Bu (⊥ b)", "relative_intensity": 21, "raman_active": false, "kinetic_energy": "F 46%, Sb 31%, Co 23%"}, {"frequency_cm-1": 77, "symmetry": "Bg", "relative_intensity": null, "raman_active": true, "kinetic_energy": "Sb 77%, F 23%"}, {"frequency_cm-1": 97, "symmetry": "Ag", "relative_intensity": null, "raman_active": true, "kinetic_energy": "Sb 71%, F 29%"}, {"frequency_cm-1": 109, "symmetry": "Bu (⊥ b)", "relative_intensity": 4, "raman_active": false, "kinetic_energy": "F 69%, Sb 19%"}, {"frequency_cm-1": 119, "symmetry": "Au (∥ b)", "relative_intensity": 0, "raman_active": false, "kinetic_energy": "F 66%, Co 31%"}, {"frequency_cm-1": 130, "symmetry": "Bu (⊥ b)", "relative_intensity": 14, "raman_active": false, "kinetic_energy": "Co 52%, F 31%, Sb 16%"}, {"frequency_cm-1": 139, "symmetry": "Bg", "relative_intensity": null, "raman_active": true, "kinetic_energy": "F 65%, Sb 35%"}, {"frequency_cm-1": 152, "symmetry": "Bu (⊥ b)", "relative_intensity": 10, "raman_active": false, "kinetic_energy": "Co 56%, F 39%"}, {"frequency_cm-1": 153, "symmetry": "Au (∥ b)", "relative_intensity": 21, "raman_active": false, "kinetic_energy": "Co 51%, F 46%"}, {"frequency_cm-1": 161, "symmetry": "Au (∥ b)", "relative_intensity": 21, "raman_active": false, "kinetic_energy": "F 57%, Co 24%, Sb 19%"}, {"frequency_cm-1": 167, "symmetry": "Bg", "relative_intensity": null, "raman_active": true, "kinetic_energy": "F 94%"}, {"frequency_cm-1": 171, "symmetry": "Ag", "relative_intensity": null, "raman_active": true, "kinetic_energy": "F 87%"}, {"frequency_cm-1": 187, "symmetry": "Bg", "relative_intensity": null, "raman_active": true, "kinetic_energy": "F 92%"}, {"frequency_cm-1": 190, "symmetry": "Ag", "relative_intensity": null, "raman_active": true, "kinetic_energy": "F 100%"}, {"frequency_cm-1": 197, "symmetry": "Bu (⊥ b)", "relative_intensity": 69, "raman_active": false, "kinetic_energy": "F 70%, Co 29%"}, {"frequency_cm-1": 200, "symmetry": "Au (∥ b)", "relative_intensity": 0, "raman_active": false, "kinetic_energy": "F 63%, Co 27%"}, {"frequency_cm-1": 220, "symmetry": "Bu (⊥ b)", "relative_intensity": 13, "raman_active": false, "kinetic_energy": "F 89%"}, {"frequency_cm-1": 230, "symmetry": "Ag", "relative_intensity": null, "raman_active": true, "kinetic_energy": "F 99%"}, {"frequency_cm-1": 231, "symmetry": "Au (∥ b)", "relative_intensity": 6, "raman_active": false, "kinetic_energy": "F 50%, Co 45%", "motion": "stretches Co–F"}, {"frequency_cm-1": 235, "symmetry": "Bg", "relative_intensity": null, "raman_active": true, "kinetic_energy": "F 90%"}, {"frequency_cm-1": 251, "symmetry": "Bu (⊥ b)", "relative_intensity": 8, "raman_active": false, "kinetic_energy": "F 83%, Co 16%", "motion": "stretches Co–F"}, {"frequency_cm-1": 281, "symmetry": "Bg", "relative_intensity": null, "raman_active": true, "kinetic_energy": "F 94%", "motion": "stretches Sb–F and Co–F"}, {"frequency_cm-1": 282, "symmetry": "Ag", "relative_intensity": null, "raman_active": true, "kinetic_energy": "F 98%"}, {"frequency_cm-1": 285, "symmetry": "Bu (⊥ b)", "relative_intensity": 55, "raman_active": false, "kinetic_energy": "F 47%, Co 31%, Sb 22%"}, {"frequency_cm-1": 299, "symmetry": "Au (∥ b)", "relative_intensity": 15, "raman_active": false, "kinetic_energy": "F 84%"}, {"frequency_cm-1": 304, "symmetry": "Au (∥ b)", "relative_intensity": 4, "raman_active": false, "kinetic_energy": "F 73%, Co 26%", "motion": "stretches Co–F"}, {"frequency_cm-1": 311, "symmetry": "Ag", "relative_intensity": null, "raman_active": true, "kinetic_energy": "F 98%"}, {"frequency_cm-1": 316, "symmetry": "Bg", "relative_intensity": null, "raman_active": true, "kinetic_energy": "F 81%, Sb 19%"}, {"frequency_cm-1": 342, "symmetry": "Bu (⊥ b)", "relative_intensity": 100, "raman_active": false, "kinetic_energy": "F 86%", "motion": "stretches Co–F"}, {"frequency_cm-1": 360, "symmetry": "Au (∥ b)", "relative_intensity": 4, "raman_active": false, "kinetic_energy": "Co 53%, F 47%", "motion": "stretches Co–F"}, {"frequency_cm-1": 398, "symmetry": "Ag", "relative_intensity": null, "raman_active": true, "kinetic_energy": "F 100%", "motion": "stretches Sb–F"}, {"frequency_cm-1": 412, "symmetry": "Au (∥ b)", "relative_intensity": 7, "raman_active": false, "kinetic_energy": "F 92%", "motion": "stretches Sb–F"}, {"frequency_cm-1": 435, "symmetry": "Bg", "relative_intensity": null, "raman_active": true, "kinetic_energy": "F 95%", "motion": "stretches Co–F and Sb–F"}, {"frequency_cm-1": 465, "symmetry": "Bu (⊥ b)", "relative_intensity": 39, "raman_active": false, "kinetic_energy": "F 91%", "motion": "stretches Sb–F"}, {"frequency_cm-1": 480, "symmetry": "Bu (⊥ b)", "relative_intensity": 64, "raman_active": false, "kinetic_energy": "F 78%, Co 21%", "motion": "stretches Co–F"}, {"frequency_cm-1": 521, "symmetry": "Au (∥ b)", "relative_intensity": 64, "raman_active": false, "kinetic_energy": "F 88%", "motion": "stretches Sb–F"}, {"frequency_cm-1": 533, "symmetry": "Ag", "relative_intensity": null, "raman_active": true, "kinetic_energy": "F 89%", "motion": "stretches Sb–F"}, {"frequency_cm-1": 540, "symmetry": "Bg", "relative_intensity": null, "raman_active": true, "kinetic_energy": "F 92%", "motion": "stretches Co–F and Sb–F"}]}}, "ground_state": {"method": "r²SCAN+U", "program": "dft", "energy_above_hull_meV_per_atom": 68, "magnetic_order": "antiferromagnetic"}, "notes_on_the_results": {"notes": ["No line or strength counts as a value, since the structure is unstable.", "The Born charges, as means over directions and each element's atoms, are 2.40 for Co, 3.76 for Sb and −1.23 for F. A line's dipole needn't follow from the mean Born charges, since their principal values run from 3.24 to 4.76 for Sb and from −2.23 to −0.62 for F.", "An imaginary frequency means that in r²SCAN+U the crystal would distort along that vibration. Moving the atoms along the vibration at 38i cm⁻¹ would lower the space group to P-1."]}, "run_times": {"this_property": ["r²SCAN+U finite-difference Γ-point phonons with their ground state (14 atoms, 48 k-points, spin-polarised): 5.8 min on 16 vCPUs (Intel Xeon).", "r²SCAN+U single point with Berry-phase polarisation, 24 runs (14 atoms, 75 k-points, spin-polarised): 9 to 43 s each on 16 vCPUs, summing to 7.1 min.", "HSE06 single point (14 atoms, 16 k-points, spin-polarised): 3.4 min on 16 vCPUs (Intel Xeon).", "HSE06 DFPT permittivity and Born charges with their ground state (14 atoms, 16 k-points, further k-points of its own for the field's response, spin-polarised): 3.2 min on 16 vCPUs (AMD EPYC).", "Together these used 5.2 vCPU-hours."]}}